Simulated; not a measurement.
{"formula": "C16H15Br3S2", "space_group": "P-1", "property": "effective masses", "method": {"name": "r²SCAN+rVV10 without spin–orbit coupling or phonons, as the bare bands' conductivity masses, averaged over each edge's carriers at 300 K", "program": "The DFT code and BoltzTraP2 26.3.1", "known_error": "We have no test on crystals of molecules or on bands as narrow as its electrons', whose masses depend strongly on the functional, and whose real carriers often hop as small polarons."}, "notes": ["A carrier's mass is the harmonic mean over directions.", "The distance to the next band is the least at one k-point, among the states within 0.1 eV of the edge.", "Coordinates of k are in the reciprocal axes of the conventional cell.", "The remaining notes are on the crystal's structure and ground state.", "In a crystal of molecules, the gap in r²SCAN+rVV10 was typically 35 to 45% narrower than by G₀W₀ in our tests."], "structure": {"cell": {"a": 7.705, "b": 10.519, "c": 10.696, "alpha": 91.45, "beta": 105.47, "gamma": 90.57}, "sites": [["C", "2i", 0.026, 0.4785, 0.2591], ["C", "2i", 0.053, 0.7276, 0.8695], ["C", "2i", 0.0615, 0.6869, 0.3458], ["C", "2i", 0.0493, 0.2949, 0.775], ["C", "2i", 0.0502, 0.3468, 0.2492], ["C", "2i", 0.1094, 0.5566, 0.3682], ["C", "2i", 0.1678, 0.2892, 0.3533], ["C", "2i", 0.2336, 0.7799, 0.8564], ["C", "2i", 0.2164, 0.1518, 0.3482], ["C", "2i", 0.2252, 0.4974, 0.4755], ["C", "2i", 0.2512, 0.3656, 0.4629], ["C", "2i", 0.3372, 0.853, 0.9782], ["C", "2i", 0.3262, 0.5494, 0.5981], ["C", "2i", 0.3732, 0.1333, 0.2865], ["C", "2i", 0.4247, 0.4594, 0.6732], ["C", "2i", 0.4385, -0.0028, 0.2946], ["H", "2i", 0.027, 0.1935, 0.1093], ["H", "2i", 0.0785, 0.6675, 0.9545], ["H", "2i", 0.1007, 0.0935, 0.295], ["H", "2i", 0.209, 0.8406, 0.7718], ["H", "2i", 0.2567, 0.9297, 1.0038], ["H", "2i", 0.2545, 0.1154, 0.4467], ["H", "2i", 0.3146, 0.7008, 0.8366], ["H", "2i", 0.3245, 0.6475, 0.6291], ["H", "2i", 0.3733, 0.7908, 0.0611], ["H", "2i", 0.3315, 0.1627, 0.1853], ["H", "2i", 0.3295, 0.93, 0.2493], ["H", "2i", 0.4617, 0.8948, 0.966], ["H", "2i", 0.4536, 1.0161, 0.7529], ["H", "2i", 0.4898, 0.9706, 0.3957], ["H", "2i", 0.4837, 0.1979, 0.3361], ["S", "2i", 0.104, 0.434, 0.866], ["S", "2i", 0.401, 0.3092, 0.6014], ["Br", "2i", 0.1352, 0.823, 0.4662], ["Br", "2i", 0.1445, 0.1424, 0.8455], ["Br", "2i", 0.4241, 0.5144, 0.1593]], "relaxed_in": "r²SCAN+rVV10", "starting_structure": "a measured one from the Crystallography Open Database"}, "values": {"electron_mass_mₑ": 4.1, "electron_masses_by_direction_mₑ": {"at 11° from the normal to the ab plane": 1.6, "at 16° from [1−10]": 14, "at 25° from a": 30}, "electron_density_of_states_mass_mₑ": 4.7, "effective_density_of_conduction_states_at_300_K_per_cm3": 2.6e+20, "conduction_bottom_at": "zone-boundary point k = (0, 0, 0.5)", "distance_to_the_next_conduction_band_eV": 0.01, "hole_mass_mₑ": 2.7, "hole_masses_by_direction_mₑ": {"at 10° from the normal to the ab plane": 1.1, "at 13° from a": 9.0, "at 8° from the normal to the ac plane": 21}, "hole_density_of_states_mass_mₑ": 3.4, "effective_density_of_valence_states_at_300_K_per_cm3": 1.6e+20, "valence_top_at": "zone-boundary point k = (0, 0, 0.5)", "distance_to_the_next_valence_band_eV": 0.1}, "ground_state": {"method": "r²SCAN+rVV10", "program": "dft", "energy_above_hull_meV_per_atom": 137, "magnetic_order": "none"}, "notes_on_the_results": {"notes": ["The remaining notes are on the crystal's structure and ground state.", "Its volume ends 6% smaller than in the measured structure from which it began. The calculation leaves out thermal and zero-point expansion."]}, "run_times": {"this_property": ["r²SCAN+rVV10 single point with band energies, 5 runs (72 atoms, 12 k-points): from 25 s (bands at 37 k-points) to 3.0 min (bands at 320 k-points) on 16 vCPUs, summing to 8.2 min.", "BoltzTraP2, band interpolation and Boltzmann transport (72 atoms, 5 bands, 550 irreducible k-points): 6 s on 4 vCPUs (AMD EPYC).", "Together these used 2.2 vCPU-hours."]}}